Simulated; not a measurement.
{"formula": "K3Y3PaS8", "space_group": "R-3m", "property": "magnetic ground state among collinear orders", "method": {"name": "r²SCAN+rVV10", "program": "dft", "known_error": "On compounds of Ce, Yb and the actinides in our tests, it told rightly whether a magnet has a net moment or is an antiferromagnet in 29 of 41, and gave moments to 30 of 43 that have no magnetic order. Its competing phases and elements may have used any of our builds. Put on one zero, their energies agreed within 0.13 meV per atom in nine of ten, but about one magnetic run in fifty ended in another state."}, "notes": ["The moments are spins alone, and a site's is that within a sphere whose radius is about 0.4 of its atom's shortest bond.", "The values with spin–orbit coupling rest on a further run, with no atom moved and the spins started along c. All the others leave it out.", "Few compounds of Pa have been made, so a missing competing phase is likelier than usual.", "A partly filled 5f shell has several states in r²SCAN, and a calculation can end in one that is up to 0.1 eV per atom above the lowest, with another gap and another ranking of the magnetic orders.", "The moments on protactinium are the spins alone, without the orbital moment, which opposes the spin and is usually as large or larger. The real moments on protactinium, and their order, may be quite different, or they may vanish.", "r²SCAN puts the filled 5f levels of protactinium too high and the empty ones too low, so the real gap may be much wider than r²SCAN's.", "With spin–orbit coupling a gap in r²SCAN+rVV10 is usually too narrow, so it needn't be nearer the real one than the gap without."], "caution": "Some of these results are doubtful; see the notes after them.", "values": {"magnetic_order": "ferromagnetic", "kind_of_order_is_decided_in_this_method": false, "net_moment_μB_per_formula_unit": 1.0, "magnetisation_T": 0.028, "site_moments_μB": {"Pa": 0.9}, "with_spin_orbit": {"sizes_of_spin_moments_μB": {"Pa": 0.81}, "net_spin_moment_μB_per_formula_unit": 0.93}, "without_it_on_the_same_k_points": {"sizes_of_spin_moments_μB": {"Pa": 0.9}, "net_spin_moment_μB_per_formula_unit": 1.0}, "list_of_orders": [{"order": "spins opposed in 2/3 of the Pa–Pa pairs at 8.04 Å and 1/3 at 8.69 Å", "energy_meV_per_magnetic_atom": -0.3}, {"order": "spins opposed in 2/3 of the Pa–Pa pairs at 8.04 Å and 2/3 at 8.69 Å", "energy_meV_per_magnetic_atom": -0.3}, {"order": "parallel spins", "energy_meV_per_magnetic_atom": 0}, {"order": "spins opposed in none of the Pa–Pa pairs at 8.04 Å and all at 8.69 Å", "energy_meV_per_magnetic_atom": 0.0}]}, "structure": {"cell": {"a": 8.042, "c": 22.028}, "sites": [["K", "9d", 0.5, 0, 0.5], ["Y", "9e", 0.5, 0, 0], ["Pa", "3a", 0, 0, 0], ["S", "6c", 0, 0, 0.2659], ["S", "18h", 0.1659, 0.8341, 0.0669]], "relaxed_in": "r²SCAN+rVV10", "starting_structure": "a calculated one from the Alexandria database"}, "ground_state": {"method": "r²SCAN+rVV10", "program": "dft", "energy_above_hull_meV_per_atom": 21}, "notes_on_the_results": {"notes": ["By their coarse meshes of k-points, the list's energies can be several meV off.", "The magnetic order is undecided, since the lowest states are too close to rank with confidence. One of them has opposed spins and no net moment, and the values are for another. The spins lie 8.0 Å or more apart and hardly couple, so they would be paramagnetic at all but the lowest temperatures.", "No state is clearly lower than this one, of those found from five collinear starts. The list's distances and energies, per Pa, are from rougher runs with fewer k-points, on the structure relaxed from parallel spins. With the full k-points, and relaxed only where that promised a gain, the best other state lies 0.3 meV per Pa lower. That is so slight that parallel spins are shown by convention. The gap depends on the order: in r²SCAN+rVV10 and on the same k-points, another state, with opposed spins and no net moment, has a gap that is 0.06 eV wider. The list leaves out the state without moments, which lies at +461."]}}